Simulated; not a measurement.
{"formula": "Mg2NbN3", "space_group": "C2/c", "property": "point defect", "of": {"defect": "interstitial Mg"}, "method": {"name": "r²SCAN supercell at one k-point, searched from several starting structures in PBEsol, corrected for its size, and set against HSE06's band edges", "program": "VASP 6.6.1, with our DFT code for the band edges and the permittivity, and pydefect 0.10.1 for the correction"}, "notes": ["Charges from +2 to 0 were calculated, in a supercell of 72 atoms whose images lie 9.5 Å apart. There, at one mean-value k-point, away from Γ, VASP relaxed six defect structures with PBEsol, and then, with r²SCAN, the best at each charge that the defect held. A relaxation stops, often at its first step in the second functional, once it is predicted to gain under 4 meV more in the first or 8 meV in the second, and that gain is counted. One that runs out of steps may have up to 50 meV left. The size correction (after Kumagai and Oba) uses a static permittivity of 11 to 76 by axis.", "Only its likeliest places were calculated, so a lower one may have been missed. Only the nearest neighbours are listed, so longer bonds may be left out.", "The remaining notes are on the crystal's structure and ground state.", "The gap in r²SCAN is typically 20 to 30% too narrow, by our tests."], "caution": "Some of these results are doubtful; see the notes after them.", "structure": {"cell": {"a": 9.485, "b": 6.153, "c": 5.7, "beta": 117.83}, "sites": [["Mg", "8f", 0.1649, 0.0806, 0.0772], ["Nb", "4e", 0, 0.4106, 0.25], ["N", "4e", 0, 0.0995, 0.25], ["N", "8f", 0.1563, 0.4303, 0.0736]], "relaxed_in": "r²SCAN", "starting_structure": "a calculated one from the Materials Project"}, "values": {"host_band_gap_eV": 2.31, "stable_charges": [2, 1], "further_charges_may_be_stable": true, "transition_levels": [{"charges": "+2/+1", "above_valence_band_eV": null, "below_conduction_band_eV": null}], "formation_energy_with_fermi_level_at_valence_band_top_eV": {"+2": -0.83, "+1": null}, "formation_energy_with_fermi_level_in_mid_gap_eV": 1.47, "growth_for_these_energies": {"favours_the_defect": "most", "chemical_potentials_from_elements_at_0_K_eV": {"Mg": -0.2}, "in_equilibrium_with": ["solid Mg₃N₂ from the Materials Project", "solid MgNb₂N₃ from our own calculations"]}, "opposite_growth": {"chemical_potentials_from_elements_at_0_K_eV": {"Mg": -1.17}, "in_equilibrium_with": ["N₂ gas at 1000 K and 1 bar", "solid MgNb₂N₃ from our own calculations"], "adds_to_formation_energy_eV": 0.97}, "unpaired_electrons": {"+2": 0, "+1": 1}}, "ground_state": {"method": "r²SCAN", "program": "our DFT code", "energy_above_hull_meV_per_atom": 0, "magnetic_order": "none"}, "notes_on_the_results": {"notes": ["Aligned by the mean electrostatic potential, HSE06's valence-band top lies 0.48 eV below r²SCAN's, and its conduction-band bottom 0.25 eV above r²SCAN's, whose gap is 1.58 eV with the supercell's settings. Unless it is said below, a deep level stays put while those edges move, so its depth changes by that edge's shift.", "It isn't known whether the defect can turn negative.", "At a charge of +2, it has 6 N at 2.13 to 2.51 Å and 4 Mg at 2.45 to 2.58 Å. At a charge of +1 the defect has the localised electron. 37% of its orbital is on one Nb, with 29% in all on two more Nb nearby. The first Nb's 5 bonds to N, of 1.91 to 2.17 Å, lengthen by between 0.00 and 0.05 Å.", "From its element at 0 K, whatever else that would form, it costs 0.20 eV less.", "The following capture's numbers are only for information, and aren't settled, since the energy of one of its two charges isn't. At a charge of +1 the defect can capture a hole from the valence-band top, which frees 1.82 eV. The atoms then move, by 1.2 amu^½ Å in mass-weighted distance, and give 0.43 eV to phonons, so the emission peaks at 1.38 eV. Of that relaxation, 0.20 eV is the correction for the cell's size, mostly for the ions' polarisation beyond it. The motion and its forces are only those within the cell. By the forces that set off that motion, the phonons' mean energy is 74 meV, and so the Huang–Rhys factor is 5.8. That makes the band 0.42 eV wide at half its height in the cold, and 0.45 eV at 300 K. The two states' parabolas cross 1.1 eV up, which is the classical barrier to capture without light. Any error in HSE06's gap passes into these energies.", "At a charge of +1 the electron is loosely trapped. In our tests such ones came out up to 1.1 eV deeper than in HSE06, so that charge's energy and levels aren't settled. Whether a charge more negative than +1 is stable isn't known, since that turns on an energy that this method can't give.", "These numbers aren't settled, and are only for information. With the Fermi level at the valence-band top, the formation energy came out at 0.98 eV at a charge of +1 and 3.27 eV or less at 0. A bound isn't a run's energy, but that of the next charge with a weakly bound carrier added. A localised carrier's energy is from an orbital of the distorted cell without it, and moves with its band edge from r²SCAN to HSE06. Counted from the valence-band top, the runs put the level (+2/+1) at 1.82 eV.", "N₂ is taken as no richer than at 1000 K and 1 bar, and all else is at 0 K. With the Fermi level less than 0.42 eV above the valence-band top its energy is below zero, so it would form until it had pushed the Fermi level back."], "on_the_method": {"known_error": "This sort of defect wasn't checked systematically, but donors' levels deeper than 0.1 eV were 0.4 eV from measured ones on average, and anion vacancies' 0.6 eV; formation energies were 0.5 eV off for Schottky and Frenkel pairs, nearly all in halides, and a like calculation of neutral oxygen vacancies was 0.8 eV off."}}, "run_times": {"this_property": ["Our DFT code, r²SCAN single point (12 atoms, 60 k-points): 6 s on 4 vCPUs (Intel Xeon 6975P-C).", "Our DFT code, HSE06 single point with band energies (12 atoms, 60 k-points, bands at 5 k-points): 46 s on 16 vCPUs (AMD EPYC).", "Our DFT code, r²SCAN single point with band energies (12 atoms, 5×5×5 k-mesh, bands at 4 k-points): 9 s on 4 vCPUs (AMD EPYC).", "Our DFT code, r²SCAN DFPT Γ-point phonons, permittivity and Born charges with their ground state (12 atoms, 105 k-points, further k-points of its own for the field's response): 44 s on 16 vCPUs (Intel Xeon).", "pydefect, finite-size charge corrections, 8 runs: 2 to 5 s each on 4 vCPUs (AMD EPYC), summing to 24 s.", "Its runs, timed or not, include those on the perfect crystal, and any on an element, but not those behind its hull of competing phases."]}}